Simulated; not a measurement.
{"formula": "Y2Ir3AlSi4", "space_group": "P-4m2", "property": "orbital make-up of the electronic states", "method": {"name": "r²SCAN, with Löwdin's projections of the states", "program": "our DFT code", "known_error": "In our tests on 61 crystals, our DFT code and VASP agreed within 0.05 eV on a centre and 1 point on a share nine times in ten, but another choice of orbitals often changes a share by 10 to 60% of itself, and typically moves a centre by 0.1 eV, or by 0.3 for an early metal's d and 0.7 for a metal's p."}, "notes": ["Our DFT code projects the states on free atoms' orbitals, made orthogonal by Löwdin's method, and our own script averages over energy, so counts and shares are approximate.", "A shell's centre is the mean energy of the middle 80% of its filled states, over all its element's atoms, and its marks are the means around their 10% and 90% points. Its count includes its share of the bonds, so a formally empty shell has one too.", "Energies are from the Fermi level, and states are counted down to −12 eV, or −17 for Y 4d, Al 3p and Si 3p. A shell may have gaps between its marks, so its centre is a mean and needn't be a level. Weight in a distant band can pull a mark far out, and the centre too.", "Densities of states are of both spins, and are converged to about 5%, except beside narrow peaks and in dips. Those at the Fermi level are averaged over about 0.1 eV, so beside a steep edge they take in its tail.", "The rest of the states lies in shells that aren't named, such as most elements' outer s, or in no orbital, as between the atoms. Most metals' empty p shells aren't projected on, so their neighbours' counts and shares take in part of that weight.", "The d shell of Y is wide enough to take in part of the neighbours' states, so its weight in the filled states and at the Fermi level can be too high.", "These states are calculated without spin–orbit coupling, which would split Ir 5d."], "structure": {"cell": {"a": 4.051, "c": 10.249}, "sites": [["Y", "2g", 0, 0.5, 0.2554], ["Ir", "1a", 0, 0, 0], ["Ir", "2g", 0, 0.5, 0.6248], ["Al", "1b", 0.5, 0.5, 0], ["Si", "1c", 0.5, 0.5, 0.5], ["Si", "1d", 0, 0, 0.5], ["Si", "2g", 0, 0.5, 0.8552]], "relaxed_in": "r²SCAN", "starting_structure": "a calculated one from the Alexandria database"}, "values": {"filled_shells": {"Y 4d": {"electrons_per_atom": 2.1, "centre_eV": -2.84, "lower_mark_eV": -8.0, "upper_mark_eV": -0.4}, "Ir 5d": {"electrons_per_atom": 8.2, "centre_eV": -3.4, "lower_mark_eV": -5.9, "upper_mark_eV": -1.2}, "Al 3p": {"electrons_per_atom": 2.2, "centre_eV": -4.68, "lower_mark_eV": -9.5, "upper_mark_eV": -1.0}, "Si 3p": {"electrons_per_atom": 2.8, "centre_eV": -4.15, "lower_mark_eV": -7.4, "upper_mark_eV": -0.8}}, "states_at_the_fermi_level_per_eV_per_atom": 0.45, "mean_states_per_eV_per_atom_in_ranges_from_the_fermi_level": {"−1.5 to 0 eV": 0.53, "−0.3 to 0 eV": 0.48, "0 to 0.3 eV": 0.43, "0 to 1.5 eV": 0.31}, "shares_at_the_fermi_level_percent": {"Ir 5d": 31, "Y 4d": 26, "Si 3p": 26, "Al 3p": 5, "the rest": 12}, "states_at_the_fermi_level_per_eV_per_atom_of_its_element": {"Y 4d": 0.58, "Ir 5d": 0.45, "Al 3p": 0.23, "Si 3p": 0.29}}, "ground_state": {"method": "r²SCAN", "program": "our DFT code", "energy_above_hull_meV_per_atom": 62, "magnetic_order": "none"}, "notes_on_the_results": {"notes": ["Within 1.5 eV of the Fermi level the density of states, per eV and atom and averaged over about 0.1 eV, is highest (0.59) at −1.35 eV. Within 1.5 eV of the Fermi level it is lowest (0.23) at +1.40 eV."]}, "run_times": {"this_property": ["Our DFT code, r²SCAN single point with density of states (10 atoms, 324 k-points, 1,792-point k-mesh for the density of states): 20 s on 16 vCPUs (AMD EPYC)."]}}